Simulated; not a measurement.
{"formula": "LaO(NO3)", "space_group": "Pmmn", "property": "band gap", "method": {"name": "HSE06, without phonons or spin–orbit coupling, but for the values that name the coupling", "program": "dft"}, "notes": ["Coordinates of k are in the reciprocal axes of the conventional cell."], "caution": "The crystal's structure or ground state is in some doubt; see the notes after the results.", "values": {"band_gap_eV": 4.22, "gap_type": "indirect", "valence_top_at": "zone-boundary point k = (0, 0, 0.5)", "conduction_bottom_at": "Γ", "least_direct_gap_eV": 4.27, "least_direct_gap_at": "zone-boundary point k = (0, 0, 0.5)", "band_gap_with_spin_orbit_eV": 4.22}, "structure": {"origin_choice": 2, "cell": {"a": 4.025, "b": 4.77, "c": 8.069}, "sites": [["La", "2a", 0.25, 0.25, 0.1307], ["N", "2a", 0.25, 0.25, 0.6308], ["O", "2a", 0.25, 0.25, 0.4794], ["O", "2b", 0.25, 0.75, 0.0272], ["O", "4e", 0.25, 0.024, 0.7115]], "relaxed_in": "r²SCAN", "starting_structure": "a calculated one from the Materials Project"}, "ground_state": {"method": "r²SCAN", "program": "dft", "energy_above_hull_meV_per_atom": 40, "band_gap_eV": 3.0, "magnetic_order": "none"}, "notes_on_the_results": {"notes": ["Spin–orbit coupling doesn't change the gap in r²SCAN on this structure, and so is taken not to change HSE06's.", "The remaining notes are on the crystal's structure and ground state.", "The crystal lies 40 meV per atom above another structure of this formula, one built by analogy with a form of YNO₄, in space group Pcca."], "on_the_method": {"known_error": "In our tests on crystals other than halides to which it gave 4 to 6 eV, HSE06 missed 14 measured band gaps by 0.4 eV on average, nearly always too narrow, and 28 edges of absorption by as much, either way."}}, "run_times": {"this_property": ["HSE06 single point with band energies (12 atoms, 32 k-points, bands at 1 k-point): 11 s on 16 vCPUs (AMD EPYC).", "r²SCAN+SOC single point with band energies (12 atoms, 72 k-points, with a search for the band edges over many further k-points): 8 s on 16 vCPUs (AMD EPYC).", "Together these used 5.1 vCPU-minutes.", "Of these, the runs added for a study of the band edges with spin–orbit coupling (methods run: r²SCAN+SOC) used 2.1 vCPU-minutes.", "A calculation may also rest on runs that weren't added for it."]}}